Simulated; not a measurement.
{"material": "amorphous Nb₅₉Ti₄₁ oxide", "family": "optical oxide films and glasses", "design": {"base": "Ti", "second": "Nb", "second_percent": 59, "third": null, "third_percent": 0, "fourth": null, "fourth_percent": 0}, "nominal_atomic_percent": {"Nb": 17.91, "O": 69.65, "Ti": 12.44}, "method": "The learned potential PET-MAD-S 1.6 cooled 6 melts of about 100 atoms (starting temperature 3200 to 3900 K) at 70 to 85 K/ps, with its pressure corrected to DFT's, to 45% of their starting temperature, and then to 300 K in a few ps. r²SCAN+rVV10 then relaxed each glass's atoms and volume at 0 K. Springs kept the hot anions from pairing. So fast a quench leaves more disorder than a real glass has, and the composition may really crystallise or unmix. VASP then calculated the cells in r²SCAN+rVV10 at one k-point, without spin. A cell counts as relaxed if no force is over 0.15 eV/Å. A learned potential proposes how the ions follow a strain or a field, and directions in which it slides are pinned. That can leave one cell's modulus a fifth too high. The moduli are Voigt's averages, an upper bound. Neighbours are counted within 1.32 times the cation's usual distance to its three nearest anions, and their means are over the cations. The mean bond length averages each kind of bond's median. The formation energy is from the elements' crystals and molecules, whose runs had their own cutoff and k-meshes, with no correction. The electrons' responses are plain r²SCAN's. The spectrum is of independent electrons on a finer mesh, with the empty bands raised by HSE06's shift. Tauc's line is fitted where α is 30,000 to 200,000 per cm, and no gap is given where it ends well below the cells' lowest transitions. The index is at 633 nm, from ε∞ in a finite field, with that spectrum's dispersion.", "check_against_measurements": {"summary": "Against measurements on dense films and bulk glasses of oxides and oxynitrides, this method's mean error, and its root-mean-square error in a change, were: density 1% low and 5% (45 cases); Young's modulus 18% low and 21% (29 cases); index 1% high and 3% (34 cases); dielectric constant κ 3% low and 37% (76 cases); Tauc gap 13% low and 23% (31 cases, and 1 with no value). Over amorphous materials of all sorts, they were 1% high and 2% for 50 bond lengths, and 1% high and 13% for 53 coordination numbers. No formation energy or thermal conductivity was compared.", "properties": {"density": {"bar": "met", "least_change_taken_as_resolved": "12%"}, "Young's modulus": {"bar": "missed, with an error in a change of 21% (23% among films), against a bar of 11% and 64% for predicting no change", "least_change_taken_as_resolved": "26%"}, "refractive index": {"bar": "missed, with an error in a change of 4.1% among films, against a bar of 3.5% and 19% for predicting no change", "least_change_taken_as_resolved": "7%"}, "dielectric constant κ": {"bar": "missed, with an error in a change of 37% (45% among films), against a bar of 15% and 90% for predicting no change", "least_change_taken_as_resolved": "57%"}, "Tauc gap": {"bar": "missed, with an error in a change of 23%, against a bar of 9% and 39% for predicting no change", "least_change_taken_as_resolved": "26%"}, "mean bond length": {"bar": "missed, with an error in a change of 2.7% among films, against a bar of 2% and 22% for predicting no change", "least_change_taken_as_resolved": "4%"}, "mean coordination number": {"bar": "missed, with an error in a change of 13% (15% among films), against a bar of 10% and 69% for predicting no change", "least_change_taken_as_resolved": "17%"}}}, "density_g_per_cm3": {"mean": 4.168, "standard_error": 0.07, "cells": 6}, "youngs_modulus_gpa": {"mean": 73.416, "standard_error": 3.971, "cells": 6}, "refractive_index": {"mean": 2.277, "standard_error": 0.022, "cells": 4}, "static_dielectric_constant": {"mean": 27.196, "standard_error": 1.803, "cells": 4}, "tauc_gap_ev": {"mean": 4.126, "standard_error": 0.038, "cells": 4}, "mean_coordination": {"mean": 5.508, "standard_error": 0.063, "cells": 6}, "mean_bond_length_angstrom": {"mean": 1.933, "standard_error": 0.005, "cells": 6}, "formation_energy_ev_per_atom": {"mean": -3.0, "standard_error": 0.003, "cells": 6}, "reuss_lower_bound_on_youngs_modulus_gpa": 54.342, "neighbours": {"Nb": {"O": {"number": 5.639, "median_distance_angstrom": 1.953}}, "O": {"Nb": {"number": 1.45, "median_distance_angstrom": 1.953}, "Ti": {"number": 0.95, "median_distance_angstrom": 1.903}}, "Ti": {"O": {"number": 5.32, "median_distance_angstrom": 1.903}}}, "spectrum": {"note": "Near and below the gap it includes the defect states that so fast a quench leaves.", "photon_energy_ev": [3.1, 3.6, 4.1, 4.6, 5.1, 5.6, 6.1, 6.6, 7.1], "epsilon_2": [0.0, 0.0, 0.021, 1.248, 4.203, 6.29, 6.672, 6.381, 5.775]}, "notes_on_the_results": {"remarks": ["HSE06's highest filled and lowest empty levels at Γ, which may be a defect's, lie 4.25, 4.21, 4.29, 4.01 eV apart in the cells. It puts the six levels on each side of the gap 1.12 eV further apart, on average, than r²SCAN does.", "Tauc's line is fitted to the cells' mean r²SCAN spectrum of independent electrons, raised by that much, where α is 30,000 to 200,000 cm⁻¹. α first reaches 10,000 cm⁻¹ at 4.25 eV and 100,000 cm⁻¹ at 4.65 eV.", "The cells' own indices are 2.316, 2.246, 2.231, 2.313, and those cells' mean density is 4.249 g/cm³."]}, "run_times": ["melt and quench on the learned potential PET-MAD-S 1.6 (with VASP's single points, to correct its pressure), 6 runs (99 to 102 atoms): 5,474 to 8,962 s each on 4 vCPUs (AMD EPYC).", "r²SCAN+rVV10 relaxation in VASP, 6 runs (99 to 102 atoms): 415 to 2,727 s each on 16 vCPUs (AMD EPYC, Intel Xeon).", "r²SCAN response to a field in VASP, 4 runs (99 to 102 atoms): 1,986 to 4,565 s each on 16 vCPUs (AMD EPYC, Intel Xeon).", "r²SCAN+rVV10 force constants in VASP, 4 runs (99 to 102 atoms): 733 to 2,877 s each on 16 vCPUs (AMD EPYC, Intel Xeon).", "r²SCAN+rVV10 elastic constants in VASP, 6 runs (99 to 102 atoms): 1,219 to 2,781 s each on 16 vCPUs (AMD EPYC, Intel Xeon).", "HSE06 levels in VASP, 4 runs (99 to 102 atoms): 202 to 383 s each on 16 vCPUs (AMD EPYC, Intel Xeon).", "r²SCAN optical spectrum in VASP, 4 runs (99 to 102 atoms): 612 to 1,325 s each on 16 vCPUs (AMD EPYC, Intel Xeon)."]}